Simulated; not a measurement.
{"formula": "Cs2EuF5", "space_group": "C2/m", "property": "orbital make-up of the electronic states", "method": {"name": "r²SCAN, with Löwdin's projections of the states", "program": "our DFT code", "known_error": "In our tests on 61 crystals, our DFT code and VASP agreed within 0.05 eV on a centre and 1 point on a share nine times in ten, but another choice of orbitals often changes a share by 10 to 60% of itself, and typically moves a centre by 0.1 eV, or by 0.3 for an early metal's d and 0.7 for a metal's p."}, "notes": ["Our DFT code projects the states on free atoms' orbitals, made orthogonal by Löwdin's method, and our own script averages over energy, so counts and shares are approximate.", "A shell's centre is the mean energy of the middle 80% of its filled states, over all its element's atoms, and its marks are the means around their 10% and 90% points. Its count includes its share of the bonds, so a formally empty shell has one too.", "What a shell has below the lowest energy that is counted, as in the 2s bands of N, O and F, is left out, so its count can be short.", "Energies are from the valence-band top, and states are counted down to −12 eV, or −17 for Cs 5p. A shell may have gaps between its marks, so its centre is a mean and needn't be a level. Weight in a distant band can pull a mark far out, and the centre too.", "The shares of the highest filled and the lowest empty state are means over any states that are degenerate with them. Those within 0.3 eV can differ, since a flatter band nearby can outweigh that state.", "The rest of the states lies in shells that aren't named, such as most elements' outer s, or in no orbital, as between the atoms. Most metals' empty p shells aren't projected on, so their neighbours' counts and shares take in part of that weight.", "The empty d shell of Cs isn't projected on, so the other atoms' shares take in part of that weight.", "The d shell of Eu is wide enough to take in part of the neighbours' states, so its weight in the filled states can be too high.", "These states are calculated without spin–orbit coupling, which would split Cs 5p and Eu 4f.", "The remaining notes are on the crystal's structure and ground state.", "r²SCAN puts Eu's filled 4f levels too high, which narrows the gap of a compound of divalent Eu or closes it, and its volume can be 5% too small. It also binds trivalent Eu too weakly, by about 0.6 eV for each Eu atom beyond its usual error, in our test against measurement.", "Beside the open 4f shell of trivalent Ce, Eu or Yb, the gap in r²SCAN usually opens at the 4f levels, and was 4 to 8 times too narrow in our tests on five oxides.", "r²SCAN can choose the wrong magnetic order, or give one to a crystal that really has none."], "caution": "The crystal's structure or ground state is in some doubt; see the notes after the results.", "values": {"filled_shells": {"Cs 5p": {"electrons_per_atom": 5.9, "centre_eV": -6.1, "lower_mark_eV": -6.4, "upper_mark_eV": -5.1}, "Eu 5d": {"electrons_per_atom": 1.0, "centre_eV": -3.24, "lower_mark_eV": -5.5, "upper_mark_eV": -2.4}, "Eu 4f": {"electrons_per_atom": 6.1, "centre_eV": -0.65, "lower_mark_eV": -2.0, "upper_mark_eV": 0.0}, "F 2p": {"electrons_per_atom": 5.6, "centre_eV": -2.46, "lower_mark_eV": -3.5, "upper_mark_eV": -1.9}}, "shares_within_0.3_eV_of_the_valence_band_top_percent": {"Eu 4f": 89, "F 2p": 9, "the rest": 1}, "shares_within_0.3_eV_of_the_conduction_band_bottom_percent": {"Eu 4f": 91, "F 2p": 8, "the rest": 1}, "shares_of_the_highest_filled_state_percent": {"Eu 4f": 86, "F 2p": 13, "the rest": 2}, "shares_of_the_lowest_empty_state_percent": {"Eu 4f": 92, "F 2p": 6, "the rest": 1}, "other_spins_edge_below_the_valence_band_top_eV": 1.71, "other_spins_edge_above_the_conduction_band_bottom_eV": 3.72, "top_and_bottom_have_opposite_spins": false}, "structure": {"cell": {"a": 14.891, "b": 6.584, "c": 8.275, "beta": 120.77}, "sites": [["Cs", "4i", 0.0216, 0, 0.7572], ["Cs", "4i", 0.3295, 0, 0.7237], ["Eu", "4i", 0.3199, 0, 0.2265], ["F", "4e", 0.25, 0.25, 0], ["F", "4i", 0.1644, 0, 0.203], ["F", "4i", 0.4448, 0, 0.1589], ["F", "8j", 0.13, 0.2531, 0.5684]], "relaxed_in": "r²SCAN", "starting_structure": "a guess, made by putting other elements into another crystal's structure, and relaxing or resizing it with learned potentials"}, "ground_state": {"method": "r²SCAN", "program": "our DFT code", "energy_above_hull_meV_per_atom": 2, "magnetic_order": "ferromagnetic", "kind_of_order_is_decided_in_this_method": false}, "notes_on_the_results": {"notes": ["The highest energy at which Cs 5p holds most of the states is −5.73 eV, and the next band begins 1.70 eV above that.", "The remaining notes are on the crystal's structure and ground state.", "Its Eu has a moment of about 6 μB, which marks it as trivalent, or nearly so. The real trivalent ion has no moment in its ground state, since its orbital moment, which is left out here, cancels its spin. r²SCAN also puts its one empty majority-spin 4f level at or just above the Fermi level, which closes any real gap or makes it far too narrow.", "The magnetic order is undecided, since the lowest states are too close to rank with confidence."]}, "run_times": {"this_property": ["Our DFT code, r²SCAN single point with density of states (16 atoms, 100 k-points, 800-point k-mesh for the density of states, spin-polarised): 2.9 min on 16 vCPUs (Intel Xeon)."]}}